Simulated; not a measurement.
{"series": "Core levels after adsorption of AlMeCl2 on α-Al₂O₃(0001)", "what_changes": "how the surface is ended", "about": "These values are gathered from the members' own records, and the series may have further members that aren't given here. A pair of members is compared in the methods that have both. The methods disagree on it if two put it in opposite orders, each by more than any stated margin, and it's otherwise too close to tell if one is within that margin. Signs are counted likewise. A percentage is null where the mean size is within the margin. Agreement between methods doesn't show that they're right.", "quantities": [{"quantity": "Al 2p3/2 binding energy from the clean face's vacuum level, in eV", "methods_and_checks": ["Plane-wave PAW DFT in VASP 6.6.1, as the difference of total energies with and without a core hole, corrected on a surface for the hole's periodic images. Each functional takes the same structure, which r²SCAN+rVV10 in our DFT code relaxed, mostly from a learned potential's proposal. Each element's binding energies are tied to one measured line, so the functionals' agreement on their size shows little, and it's their changes between members that test them. The runs have a frozen core, and on our test molecules r²SCAN's 2p shifts of Al, Si, P and S were on average 6 to 7% larger than all-electron PySCF's, by up to 0.6 eV, and some metals' were off by as large a share or more. A small shift whose initial- and final-state parts nearly cancel can be off by a larger one. A member with unlike atoms of an element gives the sort that its note names. Unless the quantity names an element, that atom can be of another element from one member to the next, as the one that binds comes first. Outside metals each face has its own zero, its vacuum level, so a change of binding energy between faces includes that of their potentials, and spectra wouldn't show it as it stands. Members can differ in their site and coverage, and their own records have the known errors."], "members": [{"member": "bare α-Al₂O₃(0001)", "note": "2p3/2 of Al in AlMeCl2, bonded to C and 2 Cl, and to 3 O of the surface; its sort is unchecked against measurements", "r²SCAN": 80.34, "HSE06": 80.27, "PBEsol": 80.05}, {"member": "hydroxylated α-Al₂O₃(0001), with 15.3 bridging OH per nm²", "note": "2p3/2 of Al in AlMeCl2, bonded to C and 2 Cl, and to O of the surface; its sort is unchecked against measurements", "r²SCAN": 78.69, "HSE06": 78.62, "PBEsol": 78.51}], "agreement": {"margin": 0.1, "all methods": {"on_each_member's_sign": {"agree": 2, "disagree": 0}, "on_each_pair's_order": {"agree": 1, "disagree": 0}}, "HSE06 against r²SCAN": {"on_each_member's_sign": {"agree": 2, "disagree": 0}, "on_each_pair's_order": {"agree": 1, "disagree": 0}, "mean_difference": -0.07, "mean_absolute_difference_as_percent_of_the_mean_size": 0.1, "mean_absolute_difference_in_changes_between_members_as_percent_of_their_mean_size": 0.0}, "PBEsol against r²SCAN": {"on_each_member's_sign": {"agree": 2, "disagree": 0}, "on_each_pair's_order": {"agree": 1, "disagree": 0}, "mean_difference": -0.235, "mean_absolute_difference_as_percent_of_the_mean_size": 0.3, "mean_absolute_difference_in_changes_between_members_as_percent_of_their_mean_size": 6.7}}}, {"quantity": "shift from free AlMeCl2's Al bonded to C and 2 Cl, in eV", "methods_and_checks": ["Plane-wave PAW DFT in VASP 6.6.1, as the difference of total energies with and without a core hole, corrected on a surface for the hole's periodic images. Each functional takes the same structure, which r²SCAN+rVV10 in our DFT code relaxed, mostly from a learned potential's proposal. Each element's binding energies are tied to one measured line, so the functionals' agreement on their size shows little, and it's their changes between members that test them. The runs have a frozen core, and on our test molecules r²SCAN's 2p shifts of Al, Si, P and S were on average 6 to 7% larger than all-electron PySCF's, by up to 0.6 eV, and some metals' were off by as large a share or more. A small shift whose initial- and final-state parts nearly cancel can be off by a larger one. A member with unlike atoms of an element gives the sort that its note names. Unless the quantity names an element, that atom can be of another element from one member to the next, as the one that binds comes first. Outside metals each face has its own zero, its vacuum level, so a change of binding energy between faces includes that of their potentials, and spectra wouldn't show it as it stands. Members can differ in their site and coverage, and their own records have the known errors."], "members": [{"member": "bare α-Al₂O₃(0001)", "note": "2p3/2 of Al in AlMeCl2, bonded to C and 2 Cl, and to 3 O of the surface; counted from free AlMeCl2's Al bonded to C and 2 Cl; its sort is unchecked against measurements", "r²SCAN": -1.2, "HSE06": -1.26, "PBEsol": -1.34}, {"member": "hydroxylated α-Al₂O₃(0001), with 15.3 bridging OH per nm²", "note": "2p3/2 of Al in AlMeCl2, bonded to C and 2 Cl, and to O of the surface; counted from free AlMeCl2's Al bonded to C and 2 Cl; its sort is unchecked against measurements", "r²SCAN": -2.85, "HSE06": -2.92, "PBEsol": -2.87}], "agreement": {"margin": 0.1, "all methods": {"on_each_member's_sign": {"agree": 2, "disagree": 0}, "on_each_pair's_order": {"agree": 1, "disagree": 0}}, "HSE06 against r²SCAN": {"on_each_member's_sign": {"agree": 2, "disagree": 0}, "on_each_pair's_order": {"agree": 1, "disagree": 0}, "mean_difference": -0.065, "mean_absolute_difference_as_percent_of_the_mean_size": 3.2, "mean_absolute_difference_in_changes_between_members_as_percent_of_their_mean_size": 0.6}, "PBEsol against r²SCAN": {"on_each_member's_sign": {"agree": 2, "disagree": 0}, "on_each_pair's_order": {"agree": 1, "disagree": 0}, "mean_difference": -0.08, "mean_absolute_difference_as_percent_of_the_mean_size": 4.0, "mean_absolute_difference_in_changes_between_members_as_percent_of_their_mean_size": 7.3}}}, {"quantity": "Cl 2p3/2 binding energy from the clean face's vacuum level, in eV", "methods_and_checks": ["Plane-wave PAW DFT in VASP 6.6.1, as the difference of total energies with and without a core hole, corrected on a surface for the hole's periodic images. Each functional takes the same structure, which r²SCAN+rVV10 in our DFT code relaxed, mostly from a learned potential's proposal. Each element's binding energies are tied to one measured line, so the functionals' agreement on their size shows little, and it's their changes between members that test them. The runs have a frozen core, and on our test molecules r²SCAN's 2p shifts of Al, Si, P and S were on average 6 to 7% larger than all-electron PySCF's, by up to 0.6 eV, and some metals' were off by as large a share or more. A small shift whose initial- and final-state parts nearly cancel can be off by a larger one. A member with unlike atoms of an element gives the sort that its note names. Unless the quantity names an element, that atom can be of another element from one member to the next, as the one that binds comes first. Outside metals each face has its own zero, its vacuum level, so a change of binding energy between faces includes that of their potentials, and spectra wouldn't show it as it stands. Members can differ in their site and coverage, and their own records have the known errors."], "members": [{"member": "bare α-Al₂O₃(0001)", "note": "2p3/2 of Cl in AlMeCl2, bonded to Al, and to Al of the surface; its sort is unchecked against measurements", "r²SCAN": 204.93, "HSE06": 204.9, "PBEsol": 204.94}, {"member": "hydroxylated α-Al₂O₃(0001), with 15.3 bridging OH per nm²", "note": "2p3/2 of Cl in AlMeCl2, bonded to Al; its sort is unchecked against measurements", "r²SCAN": 203.42, "HSE06": 203.37, "PBEsol": 203.45}], "agreement": {"margin": 0.1, "all methods": {"on_each_member's_sign": {"agree": 2, "disagree": 0}, "on_each_pair's_order": {"agree": 1, "disagree": 0}}, "HSE06 against r²SCAN": {"on_each_member's_sign": {"agree": 2, "disagree": 0}, "on_each_pair's_order": {"agree": 1, "disagree": 0}, "mean_difference": -0.04, "mean_absolute_difference_as_percent_of_the_mean_size": 0.0, "mean_absolute_difference_in_changes_between_members_as_percent_of_their_mean_size": 1.3}, "PBEsol against r²SCAN": {"on_each_member's_sign": {"agree": 2, "disagree": 0}, "on_each_pair's_order": {"agree": 1, "disagree": 0}, "mean_difference": 0.02, "mean_absolute_difference_as_percent_of_the_mean_size": 0.0, "mean_absolute_difference_in_changes_between_members_as_percent_of_their_mean_size": 1.3}}}, {"quantity": "shift from free AlMeCl2's Cl bonded to Al, in eV", "methods_and_checks": ["Plane-wave PAW DFT in VASP 6.6.1, as the difference of total energies with and without a core hole, corrected on a surface for the hole's periodic images. Each functional takes the same structure, which r²SCAN+rVV10 in our DFT code relaxed, mostly from a learned potential's proposal. Each element's binding energies are tied to one measured line, so the functionals' agreement on their size shows little, and it's their changes between members that test them. The runs have a frozen core, and on our test molecules r²SCAN's 2p shifts of Al, Si, P and S were on average 6 to 7% larger than all-electron PySCF's, by up to 0.6 eV, and some metals' were off by as large a share or more. A small shift whose initial- and final-state parts nearly cancel can be off by a larger one. A member with unlike atoms of an element gives the sort that its note names. Unless the quantity names an element, that atom can be of another element from one member to the next, as the one that binds comes first. Outside metals each face has its own zero, its vacuum level, so a change of binding energy between faces includes that of their potentials, and spectra wouldn't show it as it stands. Members can differ in their site and coverage, and their own records have the known errors."], "members": [{"member": "bare α-Al₂O₃(0001)", "note": "2p3/2 of Cl in AlMeCl2, bonded to Al, and to Al of the surface; counted from free AlMeCl2's Cl bonded to Al; its sort is unchecked against measurements", "r²SCAN": -0.96, "HSE06": -0.99, "PBEsol": -0.97}, {"member": "hydroxylated α-Al₂O₃(0001), with 15.3 bridging OH per nm²", "note": "2p3/2 of Cl in AlMeCl2, bonded to Al; counted from free AlMeCl2's Cl bonded to Al; its sort is unchecked against measurements", "r²SCAN": -2.48, "HSE06": -2.51, "PBEsol": -2.45}], "agreement": {"margin": 0.1, "all methods": {"on_each_member's_sign": {"agree": 2, "disagree": 0}, "on_each_pair's_order": {"agree": 1, "disagree": 0}}, "HSE06 against r²SCAN": {"on_each_member's_sign": {"agree": 2, "disagree": 0}, "on_each_pair's_order": {"agree": 1, "disagree": 0}, "mean_difference": -0.03, "mean_absolute_difference_as_percent_of_the_mean_size": 1.7, "mean_absolute_difference_in_changes_between_members_as_percent_of_their_mean_size": 0.0}, "PBEsol against r²SCAN": {"on_each_member's_sign": {"agree": 2, "disagree": 0}, "on_each_pair's_order": {"agree": 1, "disagree": 0}, "mean_difference": 0.01, "mean_absolute_difference_as_percent_of_the_mean_size": 1.2, "mean_absolute_difference_in_changes_between_members_as_percent_of_their_mean_size": 2.6}}}, {"quantity": "C 1s binding energy from the clean face's vacuum level, in eV", "methods_and_checks": ["Plane-wave PAW DFT in VASP 6.6.1, as the difference of total energies with and without a core hole, corrected on a surface for the hole's periodic images. Each functional takes the same structure, which r²SCAN+rVV10 in our DFT code relaxed, mostly from a learned potential's proposal. Each element's binding energies are tied to one measured line, so the functionals' agreement on their size shows little, and it's their changes between members that test them. The runs have a frozen core, and on our test molecules r²SCAN's 2p shifts of Al, Si, P and S were on average 6 to 7% larger than all-electron PySCF's, by up to 0.6 eV, and some metals' were off by as large a share or more. A small shift whose initial- and final-state parts nearly cancel can be off by a larger one. A member with unlike atoms of an element gives the sort that its note names. Unless the quantity names an element, that atom can be of another element from one member to the next, as the one that binds comes first. Outside metals each face has its own zero, its vacuum level, so a change of binding energy between faces includes that of their potentials, and spectra wouldn't show it as it stands. Members can differ in their site and coverage, and their own records have the known errors."], "members": [{"member": "bare α-Al₂O₃(0001)", "note": "1s of C in AlMeCl2, bonded to 3 H and Al, and to Al of the surface; its sort is unchecked against measurements", "r²SCAN": 289.56, "HSE06": 289.58, "PBEsol": 289.64}, {"member": "hydroxylated α-Al₂O₃(0001), with 15.3 bridging OH per nm²", "note": "1s of C in AlMeCl2, bonded to 3 H and Al; its sort is unchecked against measurements", "r²SCAN": 287.77, "HSE06": 287.79, "PBEsol": 287.88}], "agreement": {"margin": 0.1, "all methods": {"on_each_member's_sign": {"agree": 2, "disagree": 0}, "on_each_pair's_order": {"agree": 1, "disagree": 0}}, "HSE06 against r²SCAN": {"on_each_member's_sign": {"agree": 2, "disagree": 0}, "on_each_pair's_order": {"agree": 1, "disagree": 0}, "mean_difference": 0.02, "mean_absolute_difference_as_percent_of_the_mean_size": 0.0, "mean_absolute_difference_in_changes_between_members_as_percent_of_their_mean_size": 0.0}, "PBEsol against r²SCAN": {"on_each_member's_sign": {"agree": 2, "disagree": 0}, "on_each_pair's_order": {"agree": 1, "disagree": 0}, "mean_difference": 0.095, "mean_absolute_difference_as_percent_of_the_mean_size": 0.0, "mean_absolute_difference_in_changes_between_members_as_percent_of_their_mean_size": 1.7}}}, {"quantity": "shift from free AlMeCl2's C bonded to 3 H and Al, in eV", "methods_and_checks": ["Plane-wave PAW DFT in VASP 6.6.1, as the difference of total energies with and without a core hole, corrected on a surface for the hole's periodic images. Each functional takes the same structure, which r²SCAN+rVV10 in our DFT code relaxed, mostly from a learned potential's proposal. Each element's binding energies are tied to one measured line, so the functionals' agreement on their size shows little, and it's their changes between members that test them. The runs have a frozen core, and on our test molecules r²SCAN's 2p shifts of Al, Si, P and S were on average 6 to 7% larger than all-electron PySCF's, by up to 0.6 eV, and some metals' were off by as large a share or more. A small shift whose initial- and final-state parts nearly cancel can be off by a larger one. A member with unlike atoms of an element gives the sort that its note names. Unless the quantity names an element, that atom can be of another element from one member to the next, as the one that binds comes first. Outside metals each face has its own zero, its vacuum level, so a change of binding energy between faces includes that of their potentials, and spectra wouldn't show it as it stands. Members can differ in their site and coverage, and their own records have the known errors."], "members": [{"member": "bare α-Al₂O₃(0001)", "note": "1s of C in AlMeCl2, bonded to 3 H and Al, and to Al of the surface; counted from free AlMeCl2's C bonded to 3 H and Al; its sort is unchecked against measurements", "r²SCAN": -0.81, "HSE06": -0.84, "PBEsol": -0.83}, {"member": "hydroxylated α-Al₂O₃(0001), with 15.3 bridging OH per nm²", "note": "1s of C in AlMeCl2, bonded to 3 H and Al; counted from free AlMeCl2's C bonded to 3 H and Al; its sort is unchecked against measurements", "r²SCAN": -2.6, "HSE06": -2.63, "PBEsol": -2.59}], "agreement": {"margin": 0.1, "all methods": {"on_each_member's_sign": {"agree": 2, "disagree": 0}, "on_each_pair's_order": {"agree": 1, "disagree": 0}}, "HSE06 against r²SCAN": {"on_each_member's_sign": {"agree": 2, "disagree": 0}, "on_each_pair's_order": {"agree": 1, "disagree": 0}, "mean_difference": -0.03, "mean_absolute_difference_as_percent_of_the_mean_size": 1.8, "mean_absolute_difference_in_changes_between_members_as_percent_of_their_mean_size": 0.0}, "PBEsol against r²SCAN": {"on_each_member's_sign": {"agree": 2, "disagree": 0}, "on_each_pair's_order": {"agree": 1, "disagree": 0}, "mean_difference": -0.005, "mean_absolute_difference_as_percent_of_the_mean_size": 0.9, "mean_absolute_difference_in_changes_between_members_as_percent_of_their_mean_size": 1.7}}}, {"quantity": "shift from the substrate's own line, of a surface atom that the species has changed, in eV", "methods_and_checks": ["Plane-wave PAW DFT in VASP 6.6.1, as the difference of total energies with and without a core hole, corrected on a surface for the hole's periodic images. Each functional takes the same structure, which r²SCAN+rVV10 in our DFT code relaxed, mostly from a learned potential's proposal. Each element's binding energies are tied to one measured line, so the functionals' agreement on their size shows little, and it's their changes between members that test them. The runs have a frozen core, and on our test molecules r²SCAN's 2p shifts of Al, Si, P and S were on average 6 to 7% larger than all-electron PySCF's, by up to 0.6 eV, and some metals' were off by as large a share or more. A small shift whose initial- and final-state parts nearly cancel can be off by a larger one. A member with unlike atoms of an element gives the sort that its note names. Unless the quantity names an element, that atom can be of another element from one member to the next, as the one that binds comes first. Outside metals each face has its own zero, its vacuum level, so a change of binding energy between faces includes that of their potentials, and spectra wouldn't show it as it stands. Members can differ in their site and coverage, and their own records have the known errors."], "members": [{"member": "bare α-Al₂O₃(0001)", "note": "1s of surface O bonded to 3 Al, and to Al of the species; its sort is unchecked against measurements", "r²SCAN": 1.13, "HSE06": 1.15, "PBEsol": 1.09}, {"member": "hydroxylated α-Al₂O₃(0001), with 15.3 bridging OH per nm²", "note": "1s of surface O bonded to H and Al, and to Al of the species; its sort is unchecked against measurements", "r²SCAN": 2.41, "HSE06": 2.42, "PBEsol": 2.24}], "agreement": {"margin": 0.1, "all methods": {"on_each_member's_sign": {"agree": 2, "disagree": 0}, "on_each_pair's_order": {"agree": 1, "disagree": 0}}, "HSE06 against r²SCAN": {"on_each_member's_sign": {"agree": 2, "disagree": 0}, "on_each_pair's_order": {"agree": 1, "disagree": 0}, "mean_difference": 0.015, "mean_absolute_difference_as_percent_of_the_mean_size": 0.8, "mean_absolute_difference_in_changes_between_members_as_percent_of_their_mean_size": 0.8}, "PBEsol against r²SCAN": {"on_each_member's_sign": {"agree": 2, "disagree": 0}, "on_each_pair's_order": {"agree": 1, "disagree": 0}, "mean_difference": -0.105, "mean_absolute_difference_as_percent_of_the_mean_size": 5.9, "mean_absolute_difference_in_changes_between_members_as_percent_of_their_mean_size": 10.2}}}]}